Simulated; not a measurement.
{"formula": "AgBO2", "space_group": "Cc", "property": "lattice thermal conductivity", "of": {"temperature_K": 300}, "method": {"name": "the phonons' Boltzmann equation with three-phonon, four-phonon and isotope scattering, and wave-like tunnelling between branches, on forces from r²SCAN", "program": "The DFT code, phono3py 4.13 and FourPhonon 1.3, with our own scripts for the force constants", "known_error": "In our tests near 300 K, some in PBEsol, crystals that were too anharmonic for this method or had imaginary modes came out at 0.3 to 4 times the measured value."}, "notes": ["The crystal is taken as perfectly ordered, and any mixing of its elements on one kind of site, as in a solid solution, would usually lower the conductivity, and greatly if their masses differ widely.", "An element's sites are numbered in the order in which the structure lists them.", "Wavevectors q are in the reciprocal axes of the conventional cell.", "The remaining notes are on the crystal's structure and ground state.", "r²SCAN puts Cu's and Ag's filled d levels too high, so such a compound's gap is typically 0.8 to 1.5 eV too narrow, and can close."], "caution": "Some of these results are doubtful; see the notes after them.", "structure": {"cell": {"a": 4.263, "b": 12.31, "c": 4.413, "beta": 99.51}, "sites": [["Ag", "4a", 0, 0.2405, 0], ["B", "4a", 0.1445, 0.0493, 0.6115], ["O", "4a", 0.0832, 0.0366, 0.2938], ["O", "4a", 0.2612, 0.1445, 0.7315]], "relaxed_in": "r²SCAN", "starting_structure": "a calculated one from the Open Quantum Materials Database"}, "values": {"conductivity_W_per_m_K": null}, "ground_state": {"method": "r²SCAN", "program": "dft", "energy_above_hull_meV_per_atom": 63, "magnetic_order": "none"}, "notes_on_the_results": {"notes": ["The conductivity isn't settled, since the calculation gives its phonons a mean width of 10.5% of their frequencies, which is too wide for the method, whose limit is 8%. That width may be the method's error, since the crystal has stiff bonds, with phonons up to 1486 cm⁻¹, and where such bonds swing, as in a molecular ion, this method can overstate four-phonon scattering. Without four-phonon scattering, whose calculated rates are unsure once they are so high, the mean width would be 4.5%. The fitted force constants give no imaginary phonon.", "The solution itself came to 1.57 W/(m K), as a mean over directions. That and the figures below may be far off, and count as no values. In our tests, crystals that were too anharmonic mostly came out at 0.4 to 0.9 times their measured conductivities, but CuI at 4 times. The force constants were fitted to the forces in 178 randomly displaced supercells, with Born charges found by perturbation theory with r²SCAN.", "By direction, the solution came to 0.64 W/(m K) along a, 0.86 along b and 3.30 along c, and its principal values are 0.54, 0.86 and 3.30. The lowest lies 1° from the normal to b and c.", "The heat capacity is 1.87 MJ/(m³ K). In displacements as large as classical thermal motion's, the cubic forces are 15% of the harmonic ones. The strongest bonds set that figure, which says little of a loosely held atom. Over all the modes, most of which carry little heat, the phonons' widths are on average 10.5% of their frequencies, and would be 4.5% without four-phonon scattering. Four-phonon collisions make 37% of the scattering of those that carry the heat.", "Half of the heat is carried by phonons below 340 cm⁻¹, and nine tenths below 802, in a spectrum that reaches 1486 and whose widest gap runs from 1085 to 1197. Half is carried by free paths of over 1.9 nm, in modes that hold 8.5% of the heat capacity. Half is carried by phonons that are faster than 3.0 km/s, and half by those that live longer than 0.65 ps. These medians follow whichever modes still carry the heat, so more scattering can raise them. Those figures are of the mean over directions. In the worst one, half of the heat is carried by modes that hold 4.8% of the heat capacity, and the carriers' velocities have a median component that way of 0.98 km/s, and their lifetimes a median of 0.98 ps. In the best, those are 4.4%, 3.9 km/s and 0.63 ps.", "By frequency, in steps of 100 cm⁻¹ from zero, the shares of the heat are 32, 8, 4, 8, 25, 7, 3, 1, 4 and 4%, with 2% above 1000. By branch, counted from the lowest at each wavevector, the first 6 carry 11, 5, 7, 4, 3 and 3%, and the other 18 together 67%.", "These are the 8 modes with the largest shares of the heat on this mesh of 1,430 wavevectors, each with its number of equivalent wavevectors, its frequency, speed and lifetime, and their joint share: branch 1 at q = (1/13, 1/5, 0), ×4, 8 cm⁻¹, 2.4 km/s, 12 ps, 0.9%; branch 1 at q = (1/13, 0, 0), ×2, 6 cm⁻¹, 2.7 km/s, 14 ps, 0.8%; branch 3 at q = (1/13, 0, 0), ×2, 14 cm⁻¹, 2.8 km/s, 4.9 ps, 0.3%; branch 3 at q = (0, 0, 1/11), ×2, 35 cm⁻¹, 3.4 km/s, 2.7 ps, 0.3%; branch 13 at q = (1/13, 1/5, −4/11), ×4, 416 cm⁻¹, 7.4 km/s, 0.72 ps, 0.3%; branch 13 at q = (2/13, 1/5, −4/11), ×4, 418 cm⁻¹, 7.3 km/s, 0.73 ps, 0.3%; branch 2 at q = (1/13, 1/5, 0), ×4, 16 cm⁻¹, 2.1 km/s, 4.7 ps, 0.3%; branch 3 at q = (1/13, 1/5, 1/11), ×4, 40 cm⁻¹, 3.0 km/s, 2.4 ps, 0.3%. The modes nearest Γ also stand for the longer waves that the mesh misses, so their shares, and those of the lowest frequencies, depend on the mesh. The four-phonon rates are sampled at random, so the lifetime and share of a mode that is scattered mostly that way can be far off.", "It would be 71% higher without four-phonon scattering, 1% higher with one isotope of each element, and 2% lower by relaxation times, which treat every collision as resisting the flow. Tunnelling between modes gives 24% of it, or 0.38 W/(m K), which is left out of the shares of the heat above. In grains of 100 nm, whose walls scatter every phonon, it is 1.53 W/(m K), or 97% as much. Of the heat in those grains, tunnelling aside, half is carried below 341 cm⁻¹ and nine tenths below 803, and the lowest three branches carry 22%. With the bulk crystal's tunnelling, the conductivity within such a grain is 0.62 W/(m K) along a, 0.85 along b and 3.22 along c. Tunnelling isn't calculated again for the mean values without four-phonon scattering, with one isotope of each element and in grains, but is held at 0.38 W/(m K).", "By the fitted force constants, the lowest optical mode at Γ is 52 cm⁻¹, with 81% of its kinetic energy on Ag and 14% on O (10% on O1); and the lowest mode of the waves that double the cell, at q = (1/2, 1/2, 0), is 17 cm⁻¹, with 49% of its kinetic energy on Ag, 38% on O (25% on O1 and 13% on O2) and 13% on B. Under 40 cm⁻¹ the fit can be off by tens of cm⁻¹, and can hide a weak instability.", "At 300 K its phonons are strongly damped. Heat then also shifts their frequencies, which is left out, and can change the value by a third or more. The widths and the four-phonon share may be too high, and the conductivity too low, since the crystal has stiff bonds, with phonons up to 1486 cm⁻¹, and where such bonds swing, as in a molecular ion, this method can overstate four-phonon scattering.", "In its harmonic spectrum, by frozen waves, a mode at Γ or on the zone's boundary is too soft, beside the calculation's noise, to be sure of its frequency or that it's real.", "The remaining notes are on the crystal's structure and ground state.", "Another structure of this formula, one from the Materials Project in space group Pbcn, lies 63 meV per atom below the crystal."]}, "run_times": {"this_property": ["Drawing of randomly displaced supercells: 1 s on 4 vCPUs (AMD EPYC).", "r²SCAN single point, 168 runs: from 9 s (24 atoms, 18 k-points) to 30 s (40 atoms, 12 k-points) on 4 vCPUs (AMD EPYC), summing to 52 min.", "r²SCAN single point, 14 runs: from 9 s (24 atoms, 48 k-points) to 25 s (40 atoms, 48 k-points) on 16 vCPUs (AMD EPYC), summing to 3.0 min.", "r²SCAN DFPT permittivity and Born charges with their ground state (8 atoms, 135 k-points, further k-points of its own for the field's response): 23 s on 16 vCPUs (AMD EPYC).", "phono3py and FourPhonon, phonon Boltzmann transport with three-phonon scattering and randomly sampled four-phonon processes, after a fit of force constants to given forces (8 atoms, 1,430 three-phonon q-points): 6.9 min on 16 vCPUs (Intel Xeon).", "Together these used 6.2 vCPU-hours."]}}